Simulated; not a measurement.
{"formula": "Mg8Pt2Ga", "space_group": "C2/m", "property": "Bader charges", "method": {"name": "r²SCAN, with Bader's analysis of the density", "program": "our DFT code", "known_error": "In our tests on over 100 crystals, our DFT code's and VASP's mean charges of an element differed by 0.01 e in the median, and by about 0.3 e at most, in perchlorates, where our DFT code's match a calculation with all the electrons."}, "notes": ["A Bader charge is not an oxidation state: in a salt it's usually smaller, and in an alloy it also counts how the atoms share the space.", "Our own script averages the atoms' charges, and gives any maximum of the density on a bond between two like atoms of a non-metal or metalloid to those atoms.", "Electrons between the atoms, as in an electride, count as an atom's unless the density has a maximum there.", "The values leave out spin–orbit coupling."], "structure": {"cell": {"a": 15.422, "b": 4.491, "c": 6.567, "beta": 113.11}, "sites": [["Mg", "4i", 0.1082, 0, 0.4496], ["Mg", "4i", 0.1717, 0, 0.936], ["Mg", "4i", 0.3089, 0, 0.7231], ["Mg", "4i", 0.4769, 0, 0.2433], ["Pt", "4i", 0.3212, 0, 0.3249], ["Ga", "2a", 0, 0, 0]], "relaxed_in": "r²SCAN", "starting_structure": "a calculated one from the Alexandria database"}, "values": {"mean_charges_e": {"Mg": 1.47, "Pt": -4.29, "Ga": -3.18}, "mean_basin_volumes_Å3": {"Mg": 7.3, "Pt": 51.4, "Ga": 47.6}}, "ground_state": {"method": "r²SCAN", "program": "our DFT code", "energy_above_hull_meV_per_atom": 20, "magnetic_order": "none"}, "run_times": {"this_property": ["Our DFT code, r²SCAN single point with Bader charges (11 atoms, 480 k-points): 17 s on 16 vCPUs (AMD EPYC)."]}}